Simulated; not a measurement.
{"formula": "BaPd4SnP2", "space_group": "P4/mmm", "property": "relaxed structure and formation energy", "method": {"name": "r²SCAN", "program": "dft", "known_error": "On compounds other than oxides and halides in our tests, it missed measured formation enthalpies by 0.06 eV per atom and volumes by 1.6% on average. Its competing phases and elements may have used any of our builds. Put on one zero, their energies agreed within 0.13 meV per atom in nine of ten, but about one magnetic run in fifty ended in another state."}, "notes": ["A learned potential took the relaxation's first steps, and DFT finished it. No distortion of lower symmetry was looked for, except any that an order of spins or orbitals brings, so the crystal may be unstable against one.", "The values with spin–orbit coupling rest on a further run, with no atom moved. All the others leave it out.", "The hull is built from a list of measured and predicted phases of these elements, in the same method. Most of those were relaxed by a learned potential and then loosely by DFT, which in a few left the potential's cell as it was.", "In our tests the cohesive energies of 22 transition metals missed by 0.4 eV per atom on average, and a compound carries its elements' errors in proportion.", "The states at the Fermi level are averaged over about 0.1 eV.", "Our list of phases has no other structure of this formula, so none was compared.", "r²SCAN puts grey tin, the reference for Sn, about 0.1 eV per atom too far below white tin, the metal (against the real difference in Mehl et al., arXiv:2010.07168). So a metal's formation energy can be about 0.1 eV too high for each Sn atom, as our fit to measured intermetallics also finds, with a wide scatter. That changes its energy above the hull only where elemental Sn is a competing phase."], "values": {"formation_energy_eV_per_atom": -0.704, "energy_above_hull_meV_per_atom": 58, "cohesive_energy_eV_per_atom": 4.26, "band_gap_eV": 0.0, "states_at_fermi_level_per_eV_per_atom": 0.59, "unenhanced_sommerfeld_coefficient_mJ_per_K2_per_mol_of_atoms": 1.38, "density_g_per_cm3": 7.53, "volume_Å3_per_atom": 20.49, "magnetic_order": "none", "formation_energy_with_spin_orbit_eV_per_atom": -0.701, "band_gap_with_spin_orbit_eV": 0.0, "states_at_fermi_level_with_spin_orbit_per_eV_per_atom": 0.58, "dimensions_of_bonding": 3, "is_polar": false, "nearest_neighbours_Å": {"Pd–P": 2.36, "Pd–Sn": 2.73, "Ba–P": 3.46}, "neighbours": {"Ba": "8 P at 3.46 Å [BaP₈ cube]", "Pd": "2 P at 2.36 Å (121° apart), 2 Sn at 2.73 Å and 4 Pd at 2.90 Å", "Sn": "8 Pd at 2.73 Å [distorted cube]", "P": "4 Pd at 2.36 Å and 4 Ba at 3.46 Å [PPd₄Ba₄ square antiprism]"}, "shortest_distances_of_other_pairs_Å": {"Ba–Pd": 3.68}, "lowest_mixture_of_other_formulas": [{"formula": "BaPdP2", "space_group": "Cmcm", "share_of_atoms": 0.333, "formation_energy_eV_per_atom": -0.993, "structure_is_from": "our own calculations"}, {"formula": "Pd5SnP", "space_group": "P4/mmm", "share_of_atoms": 0.292, "formation_energy_eV_per_atom": -0.552, "structure_is_from": "the Materials Project"}, {"formula": "Pd2Sn", "space_group": "Pnma", "share_of_atoms": 0.25, "formation_energy_eV_per_atom": -0.528, "structure_is_from": "the Materials Project"}, {"formula": "BaPdP", "space_group": "P2_1/c", "share_of_atoms": 0.125, "formation_energy_eV_per_atom": -1.107, "structure_is_from": "the Materials Project"}], "energy_above_that_mixture_meV_per_atom": 58}, "structure": {"cell": {"a": 4.108, "c": 9.715}, "sites": [["Ba", "1a", 0, 0, 0], ["Pd", "4i", 0, 0.5, 0.3147], ["Sn", "1b", 0, 0, 0.5], ["P", "2h", 0.5, 0.5, 0.1941]], "relaxed_in": "r²SCAN", "before_relaxation": {"source": "a calculated one from the Alexandria database", "space_group": "P4/mmm", "cell": {"a": 4.152, "c": 9.696}, "sites": [["Ba", "1a", 0, 0, 0], ["Pd", "4i", 0, 0.5, 0.3125], ["Sn", "1b", 0, 0, 0.5], ["P", "2h", 0.5, 0.5, 0.1921]]}}, "notes_on_the_results": {"notes": ["Through its 8 P, Ba shares faces with 4 Ba, and edges with 4 Ba. That count leaves out Pd and Sn.", "The formation energy is relative to bcc Ba, fcc Pd (ferromagnetic in r²SCAN, unlike the real metal; the moments lower that metal by about 10 meV per Pd atom), grey Sn and black P (measured enthalpies usually start from red P or else from white P, which lies higher).", "No lower state came from starting with parallel or opposed spins."]}, "run_times": {"relaxation_and_ground_state": ["The learned potential PET-MAD, first guess at the structure, which DFT may not use (8 atoms): 14 s on 4 vCPUs (AMD EPYC).", "r²SCAN single point, 11 runs: from 7 s (8 atoms, 196 k-points, light settings) to 26 s (16 atoms, 98 k-points, spin-polarised, light settings) on 4 vCPUs (AMD EPYC), summing to 2.5 min.", "r²SCAN single point (16 atoms, 108 k-points, spin-polarised, light settings): 13 s on 16 vCPUs (AMD EPYC).", "r²SCAN relaxation (8 atoms, 256 k-points, 6 steps): 18 s on 4 vCPUs (AMD EPYC).", "r²SCAN relaxation (8 atoms, 576 k-points, 5 steps): 12 s on 16 vCPUs (AMD EPYC).", "r²SCAN single point with band energies (8 atoms, 256 k-points, bands at 148 k-points): 17 s on 4 vCPUs (AMD EPYC).", "r²SCAN single point with density of states (8 atoms, 147 k-points, 1,176-point k-mesh for the density of states): 15 s on 4 vCPUs (AMD EPYC).", "r²SCAN+SOC single point with density of states (8 atoms, 147 k-points, 1,176-point k-mesh for the density of states): 23 s on 16 vCPUs (AMD EPYC).", "Together these used 27 vCPU-minutes."]}}